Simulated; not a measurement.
{"formula": "Mg2VRh5B2", "space_group": "P4/mbm", "property": "Bader charges", "method": {"name": "r²SCAN, with Bader's analysis of the density", "program": "our DFT code", "known_error": "In our tests on over 100 crystals, our DFT code's and VASP's mean charges of an element differed by 0.01 e in the median, and by about 0.3 e at most, in perchlorates, where our DFT code's match a calculation with all the electrons."}, "notes": ["Sites are numbered by element in the order of the structure's list, and are given only where an element's atoms differ by 0.05 e or more.", "A Bader charge is not an oxidation state: in a salt it's usually smaller, and in an alloy it also counts how the atoms share the space.", "Our own script averages the atoms' charges, and gives any maximum of the density on a bond between two like atoms of a non-metal or metalloid to those atoms.", "Electrons between the atoms, as in an electride, count as an atom's unless the density has a maximum there.", "The remaining notes are on the crystal's structure and ground state.", "r²SCAN can give a metal moments that are too large, or that the real one lacks, and can choose the wrong order."], "caution": "The crystal's structure or ground state is in some doubt; see the notes after the results.", "values": {"mean_charges_e": {"Mg": 1.64, "V": 1.15, "Rh": -0.86, "B": -0.05}, "charges_of_unlike_sites_e": {"Rh1": -0.69, "Rh2": -0.91}, "mean_basin_volumes_Å3": {"Mg": 5.3, "V": 9.6, "Rh": 18.4, "B": 7.4}}, "structure": {"cell": {"a": 9.364, "c": 2.897}, "sites": [["Mg", "4g", 0.1765, 0.6765, 0], ["V", "2a", 0, 0, 0], ["Rh", "2c", 0, 0.5, 0.5], ["Rh", "8j", 0.071, 0.2149, 0.5], ["B", "4g", 0.3761, 0.8761, 0]], "relaxed_in": "r²SCAN", "starting_structure": "a calculated one from the Materials Cloud three-dimensional crystals database, as copied in the data set Massive Atomic Diversity"}, "ground_state": {"method": "r²SCAN", "program": "our DFT code", "energy_above_hull_meV_per_atom": 4, "magnetic_order": "antiferromagnetic", "kind_of_order_is_decided_in_this_method": false}, "notes_on_the_results": {"notes": ["The remaining notes are on the crystal's structure and ground state.", "The magnetic order is undecided, since the lowest states are too close to rank with confidence."]}, "run_times": {"this_property": ["Our DFT code, r²SCAN single point with Bader charges (40 atoms, 176 k-points, spin-polarised): 2.2 min on 16 vCPUs (AMD EPYC)."]}}